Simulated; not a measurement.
{"formula": "Zr3N4", "space_group": "I-43d", "property": "pair of antisites", "of": {"defect": "N and Zr on each other's sites", "ends_as": "another defect, in which an exchanged atom lies far from the site that it was given", "charge": 0}, "method": {"name": "r²SCAN supercell, relaxed in a fixed cell", "program": "dft", "known_error": "It wasn't checked against measurement; in our tests larger cells changed it by up to 0.52 eV, and may change it by more where the two atoms aren't neighbours or leave their sites."}, "notes": ["Two nearby atoms of unlike elements, from among N and Zr, were exchanged in a supercell of 112 atoms that repeats every 11.7 Å, and all atoms were relaxed in the fixed cell.", "Only the neutral defect was calculated, though in a crystal with a gap a charged one may cost less.", "The remaining notes are on the crystal's structure and ground state.", "The measured crystal that matches it was made under high pressure, and may be only metastable at normal pressure.", "A real form can lie above another if it is made at high pressure or temperature. DFT can also misrank two forms, as r²SCAN puts rutile above anatase, and hcp Co above bcc."], "caution": "The crystal's structure or ground state is in some doubt; see the notes after the results.", "structure": {"cell": {"a": 6.776}, "sites": [["Zr", "12a", 0.375, 0, 0.25], ["N", "16c", 0.0647, 0.0647, 0.0647]], "relaxed_in": "r²SCAN", "starting_structure": "a measured one from the Crystallography Open Database"}, "values": {"energy_to_exchange_two_nearby_atoms_eV": 15.64}, "ground_state": {"method": "r²SCAN", "program": "dft", "energy_above_hull_meV_per_atom": 61, "magnetic_order": "none"}, "notes_on_the_results": {"notes": ["The cheapest pair that stays exchanged is N–Zr (3.86 Å), whose exchange takes 15.64 eV.", "The exchanged N ends 1.3 Å from the site that it was given, so the energy is that of what the swap turns into, and not of a plain pair of antisites. The distances that shorten by 0.4 Å or more, to under 3.6 Å, are 3 N–Zr from 2.49 to 2.03 Å, 3 N–Zr from 2.66 to 2.13 Å, 3 N–Zr from 3.17 to 2.20 Å, 1 Zr–Zr from 3.79 to 3.22 Å, 1 N–Zr from 2.93 to 2.30 Å, 1 N–Zr from 3.19 to 2.35 Å and 14 more, which may include new bonds. In all, 3 Zr and 2 N move by 0.8 to 1.3 Å.", "The crystal's gap in r²SCAN is 1.01 eV, and the swap leaves 2.0 electrons in it, about 0.3 eV above the valence band.", "One N lies 6.4 Å away, about as far as the supercell reaches, yet its bond to one Zr, which is 5.7 Å from the defect, goes from 2.49 to 2.70 Å. So the distortion may be that of the defect and its copies together, and a lone one's may differ. A learned potential (PET-OMat) gave DFT its first guesses, and found no other low minimum by pushing the atoms around this pair, leaving aside any in which it goes back. Also relaxed: N–Zr (4.38 Å), 0.66 eV higher. N–Zr (2.49 Å) and N–Zr (2.22 Å) don't count, since on relaxing one of the two atoms goes back to its own site. The relaxation kept any symmetry that the pair has, which may be all that stops its atoms from going back.", "The remaining notes are on the crystal's structure and ground state.", "The crystal lies 61 meV per atom above another structure of this formula, one from the Materials Project in space group Pnma.", "At its size, the gap in r²SCAN is typically 20 to 40% too narrow, by our tests, and can be under half the real one."]}, "run_times": {"this_property": ["The learned potential PET-OMat, relaxations of a supercell with an antisite pair, 2 runs (112 atoms, 2 defect positions): 71 s to 2.2 min each on 16 vCPUs (AMD EPYC).", "r²SCAN relaxation in a fixed cell, 5 runs (112 atoms, 2×2×2 k-mesh): from 58 s (5 steps) to 3.9 min (27 steps) on 16 vCPUs (AMD EPYC), summing to 13 min.", "r²SCAN single point, 9 runs (112 atoms): from 79 s to 2.9 min (both of those: 2×2×2 k-mesh, spin-polarised) on 16 vCPUs (AMD EPYC), summing to 15 min.", "r²SCAN single point (14 atoms, 6×6×6 k-mesh): 8 s on 4 vCPUs (AMD EPYC).", "r²SCAN single point (14 atoms, 4×4×4 k-mesh): 8 s on 4 vCPUs (AMD EPYC).", "Together these used 8.3 vCPU-hours.", "Its runs, timed or not, include those on the perfect crystal."]}}